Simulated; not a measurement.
{"formula": "Li2HgZnF6", "space_group": "R3", "property": "orbital make-up of the electronic states", "method": {"name": "r²SCAN, with Löwdin's projections of the states", "program": "our DFT code", "known_error": "In our tests on 61 crystals, our DFT code and VASP agreed within 0.05 eV on a centre and 1 point on a share nine times in ten, but another choice of orbitals often changes a share by 10 to 60% of itself, and typically moves a centre by 0.1 eV, or by 0.3 for an early metal's d and 0.7 for a metal's p."}, "notes": ["Our DFT code projects the states on free atoms' orbitals, made orthogonal by Löwdin's method, and our own script averages over energy, so counts and shares are approximate.", "A shell's centre is the mean energy of the middle 80% of its filled states, over all its element's atoms, and its marks are the means around their 10% and 90% points. Its count includes its share of the bonds, so a formally empty shell has one too.", "What a shell has below the lowest energy that is counted, as in the 2s bands of N, O and F, is left out, so its count can be short.", "In our tests against measurement (in arXiv:1505.05245 and arXiv:2007.11150), r²SCAN put the d states of Zn and Cd 1.6 to 3.2 eV too high.", "Energies are from the valence-band top, and states are counted down to −12 eV, or −17 for Hg 5d and Zn 3d. A shell may have gaps between its marks, so its centre is a mean and needn't be a level. Weight in a distant band can pull a mark far out, and the centre too.", "The shares of the highest filled and the lowest empty state are means over any states that are degenerate with them. Those within 0.3 eV can differ, since a flatter band nearby can outweigh that state.", "These states are calculated without spin–orbit coupling, which would split Hg 5d.", "The remaining notes are on the crystal's structure and ground state.", "The gap of a halide in r²SCAN is typically 25 to 35% too narrow, by our tests.", "With spin–orbit coupling a gap in r²SCAN is usually too narrow, so it needn't be nearer the real one than the gap without."], "caution": "Some of these results are doubtful; see the notes after them.", "structure": {"cell": {"a": 5.257, "c": 13.915}, "sites": [["Li", "3a", 0, 0, 0], ["Li", "3a", 0, 0, 0.4894], ["Hg", "3a", 0, 0, 0.2181], ["Zn", "3a", 0, 0, 0.7015], ["F", "9b", 0.0117, 0.3271, 0.0919], ["F", "9b", 0.0184, 0.6059, 0.2645]], "relaxed_in": "r²SCAN", "starting_structure": "a calculated one from the Alexandria database"}, "values": {"filled_shells": {"Hg 5d": {"electrons_per_atom": 9.9, "centre_eV": -3.56, "lower_mark_eV": -4.9, "upper_mark_eV": -0.8}, "Zn 3d": {"electrons_per_atom": 10.0, "centre_eV": -2.71, "lower_mark_eV": -4.2, "upper_mark_eV": -0.6}, "F 2p": {"electrons_per_atom": 5.8, "centre_eV": -2.21, "lower_mark_eV": -4.4, "upper_mark_eV": -0.5}}, "shares_within_0.3_eV_of_the_valence_band_top_percent": {"F 2p": 65, "Zn 3d": 20, "Hg 5d": 14, "the rest": 1}, "shares_within_0.3_eV_of_the_conduction_band_bottom_percent": {"F 2p": 15, "the rest": 85}, "shares_of_the_highest_filled_state_percent": {"F 2p": 66, "Zn 3d": 21, "Hg 5d": 13, "the rest": 1}, "shares_of_the_lowest_empty_state_percent": {"F 2p": 12, "the rest": 87}}, "ground_state": {"method": "r²SCAN", "program": "our DFT code", "energy_above_hull_meV_per_atom": 30, "magnetic_order": "none"}, "notes_on_the_results": {"notes": ["The rest of the states lies in shells that aren't named, such as most elements' outer s, or in no orbital, as between the atoms. At the conduction-band bottom it is so large that the named shells are a poor description. Most metals' empty p shells aren't projected on, so their neighbours' counts and shares take in part of that weight."]}, "run_times": {"this_property": ["Our DFT code, r²SCAN single point with density of states (10 atoms, 6×6×6 k-mesh, 13×13×13 k-mesh for the density of states): 20 s on 16 vCPUs (Intel Xeon)."]}}